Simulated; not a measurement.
{"material": "amorphous Cu₇₅Zr₂₅", "nominal_atomic_percent": {"Cu": 75.0, "Zr": 25.0}, "how_its_cells_were_made": "The learned potential PET-MAD-S 1.6 cooled 6 melts of about 100 atoms (starting temperature 1700 to 1800 K) at 13 to 14 K/ps, with its pressure corrected to DFT's, to 45% of their starting temperature, and then to 300 K in a few ps. VASP, in r²SCAN at one k-point, without spin, then relaxed each glass's atoms and volume at 0 K. So fast a quench leaves more disorder than a real glass has, and the composition may really crystallise or unmix.", "cell": "Number 2 of 6. One cell's values scatter about the glass's.", "atoms_in_the_cell": {"Cu": 76, "Zr": 25}, "structure": {"method": "A learned potential's quench, relaxed in r²SCAN by VASP.", "cubic_cell_side_angstrom": 11.319, "positions_angstrom": {"Cu": [[0.47, 8.51, 8.91], [9.39, 9.25, 9.23], [8.18, 7.47, 10.64], [2.24, 4.07, 4.92], [3.69, 9.76, 5.84], [1.81, 1.66, 4.55], [10.82, 4.52, 8.16], [9.52, 1.92, 6.62], [11.13, 0.34, 5.45], [6.64, 4.97, 8.59], [7.43, 10.91, 2.61], [10.89, 3.2, 4.51], [3.33, 2.66, 6.99], [6.86, 8.63, 2.9], [3.33, 7.71, 10.47], [10.46, 2.1, 9.04], [11.3, 10.64, 1.64], [5.71, 5.16, 10.93], [4.59, 8.19, 4.09], [5.95, 2.78, 7.65], [8.96, 4.7, 3.56], [9.24, 0.82, 1.49], [4.78, 0.73, 6.83], [2.22, 0.73, 2.04], [0.9, 4.51, 0.72], [10.74, 7.58, 10.98], [5.13, 0.74, 9.29], [6.64, 3.64, 3.98], [9.67, 5.86, 1.08], [8.07, 8.42, 5.21], [1.24, 3.35, 9.63], [5.09, 2.81, 0.61], [4.0, 5.8, 9.21], [3.95, 0.58, 4.51], [4.42, 5.16, 4.16], [1.61, 6.87, 0.87], [0.5, 7.04, 7.08], [5.34, 9.98, 7.96], [5.3, 4.88, 1.98], [11.23, 8.26, 2.09], [4.6, 9.88, 10.45], [3.31, 5.08, 0.21], [2.22, 1.26, 9.0], [9.34, 0.14, 10.37], [8.6, 3.51, 8.67], [10.09, 8.89, 6.66], [5.41, 8.01, 6.4], [1.18, 9.35, 6.41], [1.23, 3.09, 2.63], [6.03, 1.37, 3.23], [0.1, 7.91, 4.66], [3.67, 0.69, 11.31], [9.53, 6.51, 5.44], [9.1, 7.32, 3.03], [2.2, 4.95, 7.44], [0.16, 5.13, 5.85], [7.18, 6.57, 1.3], [10.19, 3.32, 1.84], [2.33, 10.25, 9.25], [10.37, 4.31, 10.55], [8.88, 2.38, 10.96], [11.23, 1.14, 3.09], [6.31, 8.93, 0.55], [11.29, 10.09, 10.62], [8.12, 5.13, 10.48], [7.66, 9.12, 7.47], [7.31, 6.64, 6.8], [4.91, 2.81, 5.31], [2.67, 5.31, 2.56], [8.77, 10.97, 6.05], [6.96, 1.61, 5.79], [2.22, 7.93, 2.91], [7.18, 9.95, 9.83], [2.57, 2.76, 0.44], [2.24, 0.27, 6.67], [6.68, 2.88, 10.05]], "Zr": [[1.3, 5.98, 9.72], [11.12, 11.08, 8.1], [3.1, 8.06, 7.82], [5.99, 7.59, 9.2], [3.82, 2.8, 2.88], [2.19, 9.63, 0.56], [8.92, 9.42, 0.82], [9.76, 9.92, 3.77], [7.56, 3.76, 1.43], [4.61, 10.4, 2.3], [4.42, 7.27, 1.56], [7.74, 0.77, 8.34], [0.76, 2.61, 6.88], [6.76, 6.33, 4.1], [6.24, 10.37, 5.13], [0.13, 5.66, 3.17], [0.25, 1.56, 0.17], [1.74, 10.27, 3.97], [4.03, 3.23, 9.5], [4.83, 5.25, 6.72], [9.41, 6.73, 8.39], [2.55, 6.77, 5.2], [8.77, 1.72, 3.91], [6.62, 0.62, 0.3], [8.28, 4.23, 6.17]]}}, "density": {"method": "The volume that VASP's r²SCAN gave after the learned potential's quench.", "known_error": "Against 31 measured amorphous metals it was 3% high on average, and its root-mean-square error in a change was 9%.", "g_per_cm3": 8.14}, "resistivity": {"method": "Calculated by the Kubo–Greenwood formula, in r²SCAN without spin, by our plane-wave PAW DFT code, at 500 eV on a shifted 3×3×3 mesh. The formula's delta function is broadened to a half-width of 0.1 eV at 1/e of its height. The conductivity is averaged over the axes. The structure is VASP's relaxed one, with no thermal motion, so the temperature enters only by the Fermi function. Spin–orbit coupling, localisation beyond the cell, and a real sample's impurities, voids and surfaces are left out.", "known_error": "It narrowly missed our bar on 93 measured amorphous metals with under 40% of Mn, Fe and Co. It was about 10% low on average, and the root-mean-square error of the logarithm was 26% (32% among films), against 53% for one constant. By a split made afterwards, the 71 that are based on transition metals give 21% against 28%, with 83% of clearly different pairs in the right order, where our bar is 85%. All ten that measure over 300 µΩ cm came out at 0.4 to 0.7 of that. Only one of the 93 held nitrogen, and none was a boride or phosphide of an early transition metal.", "at_300_k_microohm_cm": 160.0, "at_other_broadenings_microohm_cm": {"0.05 eV": 164.0, "0.2 eV": 152.0, "0.4 eV": 150.0}, "notes_on_the_results": {"cautions": ["Among the checked alloys that were calculated at 100 to 200 µΩ cm, one constant did as well as this method (22%), so a small difference from another such alloy may not be real."]}}, "density_of_states": {"method": "Our sums over the same levels, in r²SCAN without spin, by our plane-wave PAW DFT code, each broadened by exp(−x²/s²) with s = 0.15 eV, and counting both spins.", "known_error": "It wasn't checked against measurements. A measured Sommerfeld coefficient is larger than the bare one, by the electrons' coupling to vibrations and spins.", "at_the_fermi_level_per_ev_and_atom": 0.58}, "run_times": ["r²SCAN ground state and Kubo–Greenwood sums in our DFT code (101 atoms): 291 s on 16 vCPUs (AMD EPYC)."]}